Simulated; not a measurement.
{"formula": "SrAg2O2", "space_group": "I4_1/amd", "property": "band gap", "method": {"name": "HSE06, without phonons or spin–orbit coupling, but for the values that name the coupling", "program": "dft", "known_error": "In our tests on 80 compounds of Cu or Ag, HSE06 missed the measured gap by 0.35 eV on average, and was usually too narrow."}, "structure": {"origin_choice": 2, "cell": {"a": 5.613, "c": 10.59}, "sites": [["Ag", "8c", 0, 0, 0], ["Sr", "4b", 0, 0.25, 0.375], ["O", "8e", 0, 0.25, 0.1464]], "relaxed_in": "r²SCAN", "starting_structure": "a calculated one from the Open Quantum Materials Database"}, "values": {"band_gap_eV": 2.66, "gap_type": "direct", "valence_top_at": "Γ", "conduction_bottom_at": "Γ", "least_direct_gap_eV": 2.66, "band_gap_with_spin_orbit_eV": 2.64}, "ground_state": {"method": "r²SCAN", "program": "dft", "energy_above_hull_meV_per_atom": 49, "band_gap_eV": 1.79, "magnetic_order": "none"}, "notes_on_the_results": {"notes": ["The gap with spin–orbit coupling is HSE06's, less the 0.02 eV that the coupling takes from the gap in r²SCAN on this structure."]}, "run_times": {"this_property": ["HSE06 single point with band energies (10 atoms, 75 k-points, bands at 4 k-points): 16 s on 16 vCPUs (Intel Xeon).", "r²SCAN+SOC single point with band energies (10 atoms, 75 k-points, with a search for the band edges over many further k-points): 11 s on 16 vCPUs (AMD EPYC).", "Together these used 7.2 vCPU-minutes.", "Of these, the runs added for a study of the band edges with spin–orbit coupling (methods run: r²SCAN+SOC) used 2.9 vCPU-minutes.", "A calculation may also rest on runs that weren't added for it."]}}